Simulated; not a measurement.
{"formula": "Ag3AuTe2", "space_group": "Ibam", "property": "optical response and colour of a metal", "method": {"name": "r²SCAN+rVV10", "program": "dft", "known_error": "In our tests on 21 metals, its reflectance near 633 nm missed the measured one by 4 percentage points in the median, but by 19 to 28 in copper, TiN and AuAl₂, and in an earlier test by 38 in VN."}, "notes": ["The spectrum is that of independent particles, without local fields or spin–orbit coupling. The free electrons' damping isn't calculated, but taken as 0.1 eV. The transitions between bands are smeared by 0.1 eV, and their lifetimes, which would smooth peaks and dips, are left out.", "A reflectance is a flat surface's at normal incidence, and the colour is that of its mirror reflection in daylight. They and ε are means over polarisations. The film is free-standing and has that mean ε, and the sunlight is AM1.5G. The sphere is far smaller than the wavelength, and a value for a range is a mean over photon energy.", "r²SCAN+rVV10 puts the filled d bands of Ag too high, so any transitions from them begin too low, in a true metal by some tenths of an eV.", "The remaining notes are on the crystal's structure and ground state.", "r²SCAN+rVV10 puts Cu's and Ag's filled d levels too high, so such a compound's gap is typically 0.6 to 1.1 eV too narrow, and can close."], "caution": "Some of these results are doubtful; see the notes after them.", "values": {"unscreened_plasma_energy_of_free_electrons_eV": null, "polarisation_of_plasmon_and_onset": "none, as they are those of the mean ε", "lowest_plasmon_eV": null, "interband_onset_eV": null, "reflectance_percent": {"450 nm": 45, "550 nm": 43, "633 nm": 43, "650 nm": 43}, "permittivity_at_633_nm": {"ε1": 12, "ε2": 15}, "interband_ε2": {"0.5 eV": 1.5, "0.75 eV": 3.5, "1 eV": 6.7, "1.25 eV": 10, "1.5 eV": 15, "2 eV": 15, "3 eV": 15, "5 eV": 6.3}, "colour_CIELAB": {"L*": 72, "a*": 0, "b*": -2, "C*": 2}, "sunlight_absorbed_by_an_opaque_piece_percent": 57, "daylight_through_a_10_nm_film_percent": 29, "width_of_hyperbolic_range_eV": 0.0, "absorption_of_a_small_sphere_in_water_um2_per_um3": {"400 to 700 nm": 10, "700 to 1350 nm": 2.7}, "mean_interband_ε2_from_800_to_2500_nm": 7.5}, "structure": {"cell": {"a": 7.48, "b": 10.156, "c": 7.737}, "sites": [["Ag", "4a", 0, 0, 0.25], ["Ag", "8g", 0, 0.2902, 0.25], ["Au", "4d", 0.5, 0, 0], ["Te", "8j", 0.2081, 0.1431, 0]], "relaxed_in": "r²SCAN+rVV10", "starting_structure": "a calculated one from the Alexandria database"}, "ground_state": {"method": "r²SCAN+rVV10", "program": "dft", "energy_above_hull_meV_per_atom": 85, "magnetic_order": "none"}, "notes_on_the_results": {"notes": ["In this method it is a semimetal, whose few free carriers depend on how the Fermi level is smeared. Their plasma energy comes out about 0.8 eV (0.9 along a, 0.8 along b and 0.8 along c), which is too rough to count as a value, and the plasmon gets none either.", "Up to 8 eV, the mean ε₂ of the transitions between bands has a local peak of 16 at 2.9 eV. It is already over 1 at 0.3 eV, the lowest energy that is looked at, so no onset is given.", "At 633 nm, by axis, ε is 12 + 24i along a, 13 + 9.3i along b and 11 + 11i along c. Depending on the polarisation, it reflects 52% along a, 38% along b and 39% along c, a contrast of 14 points.", "The absorption of a small sphere of it in water has no strong, clear peak between 0.5 and 5 eV, but rises to 73 μm² per μm³ by 5 eV. The sphere's plasmon needs ε₁ near −3.5 and a small ε₂.", "From 2.87 eV to 4.64 eV, ε₁ is negative for one polarisation and positive for another, and that is the widest of several such stretches. But to count as hyperbolic it has to be larger in size than ε₂ in both, and no such range is 0.05 eV wide. Within that stretch it comes nearest at 3.89 eV, where ε is −3.3 + 8.7i along a, 3.7 + 9.9i along b and 0.29 + 10i along c.", "The remaining notes are on the crystal's structure and ground state.", "Another structure of this formula, a measured one (COD 1509890) in space group I4_132, lies 82 meV per atom below the crystal.", "Spin–orbit coupling takes the ground state's density of states at the Fermi level from 0.10 to 0.04 per eV per atom."]}, "run_times": {"this_property": ["r²SCAN+rVV10 single point with independent-particle optics (12 atoms, 192 k-points, 48-point k-mesh for the optics, 191 bands, k·p interpolation between the k-points): 35 s on 16 vCPUs (AMD EPYC)."]}}